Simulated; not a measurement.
{"formula": "CaBeAsH", "space_group": "R-3m", "property": "band gap", "method": {"name": "HSE06, without phonons or spin–orbit coupling, but for the values that name the coupling", "program": "dft", "known_error": "In our tests on 150 semiconductors to which it gave 1 to 4 eV, HSE06 missed the measured gap by 0.3 eV on average, and was up to about 1 eV too narrow in ionic ones."}, "notes": ["In our tests on 16 gaps under 4 eV, HSE06 with the coupling was 0.2 eV narrower than measured on average, and it can be 1 eV narrower in an ionic crystal.", "Coordinates of k are in the reciprocal axes of the conventional cell."], "values": {"band_gap_eV": 1.41, "gap_type": "indirect", "valence_top_at": "Γ", "conduction_bottom_at": "zone-boundary point k = (0, 0.5, 1)", "least_direct_gap_eV": 2.81, "least_direct_gap_at": "zone-boundary point k = (0, 0.5, 1)", "band_gap_with_spin_orbit_eV": 1.32}, "structure": {"cell": {"a": 3.881, "c": 28.887}, "sites": [["Ca", "3a", 0, 0, 0], ["Ca", "3b", 0, 0, 0.5], ["Be", "6c", 0, 0, 0.2446], ["As", "6c", 0, 0, 0.4003], ["H", "6c", 0, 0, 0.1924]], "relaxed_in": "r²SCAN", "starting_structure": "a calculated one from the Alexandria database"}, "ground_state": {"method": "r²SCAN", "program": "dft", "energy_above_hull_meV_per_atom": 46, "band_gap_eV": 1.03, "magnetic_order": "none"}, "notes_on_the_results": {"notes": ["The gap with spin–orbit coupling is HSE06's, less the 0.09 eV that the coupling takes from the gap in r²SCAN on this structure.", "The remaining notes are on the crystal's structure and ground state.", "The crystal lies 46 meV per atom above another structure of this formula, one from our own calculations in space group P3m1."]}, "run_times": {"this_property": ["HSE06 single point with band energies (8 atoms, 121 k-points, bands at 3 k-points): 23 s on 16 vCPUs (Intel Xeon).", "r²SCAN+SOC single point with band energies (8 atoms, 100 k-points, with a search for the band edges over many further k-points): 15 s on 16 vCPUs (Intel Xeon).", "Together these used 10 vCPU-minutes.", "Of these, the runs added for a study of the band edges with spin–orbit coupling (methods run: r²SCAN+SOC) used 4.0 vCPU-minutes.", "A calculation may also rest on runs that weren't added for it."]}}